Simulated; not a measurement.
{"formula": "Sr5Sn2As6", "space_group": "Pbam", "property": "Mössbauer parameters", "of": {"nucleus": "119Sn"}, "method": {"name": "r²SCAN+rVV10", "program": "dft", "known_error": "In our tests its isomer shifts missed 27 measured ones by 0.12 mm/s on average, and its splittings were typically a quarter off, and too large for tin(II)."}, "notes": ["The parameters are for atoms at rest. Velocities are for the γ ray of 23.87 keV. The splitting has the sign of eQVzz, for the excited level's tabulated quadrupole moment Q of −132 mb (Stone, IAEA, INDC(NDS)-0833, 2021).", "The isomer shift is against CaSnO₃ or SnO₂, from the density at the nucleus by a straight line that is fitted to the measured shifts of 27 sites. How well it ranks similar crystals hasn't been tested.", "Spin–orbit coupling is left out, which can move the gradients at and beside Sn. In our tests it moved some heavy elements' by next to nothing, and Bi's in Bi₂Se₃ by over half."], "caution": "The crystal's structure or ground state is in some doubt; see the notes after the results.", "values": {"sites": {"Sn": {"isomer_shift_mm_per_s": 1.7, "quadrupole_splitting_mm_per_s": 0.43, "Vzz_1e21_V_per_m2": -4.9, "asymmetry": 0.55, "Vzz_axis": "at 33° to its shortest bond (to As)"}}}, "structure": {"cell": {"a": 12.466, "b": 14.123, "c": 4.248}, "sites": [["Sr", "2a", 0, 0, 0], ["Sr", "4g", 0.1213, 0.2417, 0], ["Sr", "4g", 0.1293, 0.5681, 0], ["Sn", "4h", 0.2143, 0.8955, 0.5], ["As", "4g", 0.1315, 0.8039, 0], ["As", "4h", 0.0768, 0.397, 0.5], ["As", "4h", 0.1702, 0.0774, 0.5]], "relaxed_in": "r²SCAN+rVV10", "starting_structure": "a measured one from the Crystallography Open Database"}, "ground_state": {"method": "r²SCAN+rVV10", "program": "dft", "energy_above_hull_meV_per_atom": 0, "magnetic_order": "none"}, "notes_on_the_results": {"notes": ["By Löwdin's projections, Sn's valence shell holds 1.22 s and 2.29 p electrons, of which the p orbital along the axis of Vzz holds 0.79 electrons, and the two across it 0.75 each on average. These counts move charge from anions to cations, so they compare only between sites with like neighbours, and to about 0.03 electron. In our tests an imbalance of under 0.2 electron followed the gradient poorly. In a few test crystals an s electron was worth about +3.6 mm/s of shift, and a p electron −0.4.", "The remaining notes are on the crystal's structure and ground state.", "In r²SCAN+rVV10, a gap as narrow as this crystal's is often half the real one, or less."]}, "run_times": {"this_property": ["r²SCAN+rVV10 single point with electric field gradients (26 atoms, 81 k-points): 20 s on 16 vCPUs (AMD EPYC).", "r²SCAN+rVV10 single point (26 atoms, 81 k-points): 31 s on 16 vCPUs (AMD EPYC).", "Together these used 14 vCPU-minutes."]}}